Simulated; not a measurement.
{"title": "A matched pair for the selective deposition of SiO₂: SiH(NMe₂)₃, with SiMe₃(NMe₂) as the inhibitor, on W(110) and on SiO₂", "precursor": "SiH(NMe₂)₃ [tris(dimethylamino)silane]", "inhibitor": "SiMe₃(NMe₂) [(dimethylamino)trimethylsilane]", "co-reactant": "H₂O [water]", "series": ["Selective deposition: SiH(NMe₂)₃ [tris(dimethylamino)silane], after SiMe₃(NMe₂) [(dimethylamino)trimethylsilane], on two surfaces. The first is each member in turn, and the second is amorphous SiO₂ with 4.1 OH per nm²", "Selective deposition: each precursor, after SiMe₃(NMe₂) [(dimethylamino)trimethylsilane], on two surfaces. The first is bare W(110), and the second is amorphous SiO₂ with 4.1 OH per nm²"], "method": "Plane-wave PAW DFT, on periodic slabs. Learned potentials quenched any glass and proposed the poses and paths, and r²SCAN+rVV10 refined the lowest, so it gives the structures, bond lengths and charges. The other functionals' energies are single points on those structures, with hybrids only where the slab has a gap. A lower pose or path may exist, and only a few sorts of first reaction were searched. On a layer those were up to three sorts at what is left of the surface, and one attack on the inhibitor.", "known_errors": "Such calculations failed our test of whether they predict a measured selectivity. A kinetic rule, which we fixed beforehand, turned their energies into a call of growth on one surface, on the other, or with no selectivity. It was right for 22 of 50 published cases (44%), where always saying “no selectivity” is right for 25. Of the 25 selective cases it got 6 and had 3 backwards, and it called 9 of the other 25 selective. Where all the functionals agreed it was right for 19 of 38. On 24 further cases it got 11, as does that same guess. This tests the slabs, the energies and that rule together, and says nothing of any one energy's accuracy. The simpler comparisons of rates that are given here weren't tested themselves, and neither they nor the methods' agreement should be read as a forecast of whether or where a film grows. Each surface is one small, ideal patch, which is taken to stay as it is. A rate is that of the most reactive site that was found, however scarce, so a face with few such sites can seem as reactive as one with many. Steps, grain boundaries, dirt, later reactions, the precursor's decomposition in the gas and the growth of nuclei are left out, so a ratio of first steps' rates isn't a film's selectivity. This method's transition states missed our check against measurements: r²SCAN+rVV10 put 18 of 19, mostly of small molecules on silicon and metals, lower against the gas than experiments do, and was off by 0.38 eV on average (76% of their mean size, or 3.7 decades in a rate at 250 °C), and rev-vdW-DF2 by 0.30 eV (59%). A second check judged r²SCAN+rVV10's mean errors by pass marks that we fixed beforehand. Its measurements are mostly of small molecules, and its desorptions mostly of weakly bound ones, near 200 K. The 55 free-energy barriers to desorption from metals were 22% off, mostly too high, which passes, but is no better than guessing one value for all (rev-vdW-DF2 was 30% off, mostly too low, and misses). Without Au and Ag r²SCAN+rVV10's error is 32%, which would miss. The 31 on bare oxides and graphite were 18% off, which passes (rev-vdW-DF2 was 29% off, and misses). The 20 prefactors of desorption were 1.5 decades off, mostly too high, which only just passes, but is no better than guessing one value for all. The 16 free-energy barriers to a first reaction on metals were 26% off, mostly too low, which misses (rev-vdW-DF2 was 26% off, mostly too low, and misses). The 14 free-energy barriers to a layer's decomposition on metals were 51% off, mostly too high, which misses, and is no better than guessing one value for all (rev-vdW-DF2 was 50% off, and misses). The worst was four times too high, in a perfect layer that left its fragments no free site, and 3 more layers gave no value. The 10 chances that a precursor reacts at a collision were 4.2 decades off, too high in 8, which misses, and is no better than guessing one value for all (rev-vdW-DF2 was 4.0 decades off, too high in 8, and misses). About half of those references are our estimates from the dose that saturates a face, whereas the calculation is for its best site. The 12 chances that H₂ or CH₄ reacts at a collision with a metal were 1.6 decades off, too high in 12, which passes (rev-vdW-DF2 was 1.0 decades off, too high in 10, and passes). The 43 full layers' densities were 27% off, which misses. On metals the outcome was right for 42 of 43 molecules that react on heating, and 18 of 27 that leave whole, which misses. Another 5 of its slowest cases hadn't ended. No rate was checked for a precursor of Mo, Ru or Hf, on a native oxide, or for any precursor on a layer. The SiO₂ slab isn't in its lowest form. The values here count from the slab as it was prepared, unless they say otherwise.", "definitions": "Energies are electronic ones, in eV, with no zero-point term. A binding energy, a top and a reaction energy count from the surface and the molecule apart, and are negative where they lie lower. A reaction's top is its highest saddle, or what stands in for one, and its products may lie higher still. Its barrier is that top above the whole molecule's bound state, as it's given. No barrier was searched between that state and the gas or a path's start, so the desorption barrier is taken as the binding's size. A reaction's values are those of the site where its path was followed, and its product may lie lower at another. A table of the fastest reaction's rates takes each method's own fastest at each temperature. But on a layer each reaction's way in from the gas was followed too, and gives the top where it's the harder step. A layer's loss counts from the intact layer, with any co-reactant apart. It's that of one of the better-held molecules, so a weaker one may go sooner, and the last ones later. A method that has no value for it is given r²SCAN+rVV10's in the fates. Those and the uptakes are a freshly dosed layer's, before any co-reactant. A star marks what is bound to the surface, and ·H a molecule or ligand that has taken up a hydrogen.", "rates": {"about": "Rates are by transition-state theory, from each named method's energies on r²SCAN+rVV10's structures, with a value for each temperature. The spread is the range of the methods' logarithms. rev-vdW-DF2 and optB88-vdW are close kin, so their agreement shows little. Gases are ideal, with their translation, rigid rotation, symmetry number and spin. Calculated vibrations are r²SCAN+rVV10's harmonic ones, of the whole molecule and of the surface's light atoms that it engages. A small imaginary one counts as real, and any under 50 cm⁻¹ is raised to that. Estimated vibrations come from a rule of ours, which turns a gas's rigid motions into soft vibrations and is fitted to calculated ones, so their prefactors are only typical ones. On 919 calculated states, most of them outside that fit, it misses the free energy's thermal part by 12% on average (about 13-fold in a rate at 280 °C), and by far more with bulky ligands, so it's shifted to match a like calculated state where there is one. For a bulky precursor that is bonded or reacting on an insulator's layer, that shift instead comes from fits of ours to how tightly its structure is held, made on about 4,000 calculated states. With each face left out in turn, they miss those states' thermal part by 5% on average (about threefold in a rate at 250 °C). They're less sure in the most crowded states, and at a top that is no saddle. On a conductor's layer the same fits are used, and are less sure, since they were made on insulators. They're corrected there by half of their mean miss on the clean face, for that precursor or else for others. Every site is taken to cover 0.2 nm², to match the calculated one, to ignore its neighbours and to trap each molecule that strikes it while it's empty. Desorption follows from that by detailed balance. “At once” marks a constant over kT/h, about 10¹³ s⁻¹, where this theory fails and no spread is given. A reaction's rate is how fast an unreacted site is converted for good, if that were its only reaction. A product can fall back until its by-product leaves, or until a further step uses it up, which is assumed to take a second. Only the time that a site spends unreacted is counted, so a rate can exceed that step's. A reaction with no barrier, whose product lies below the bound molecule, is taken straight from the gas, with no wait as that molecule, so its rate is an upper limit. A layer's group that leaves as a molecule counts as lost only once it's in the gas. An H atom that splits off an arriving molecule on a metal is assumed not to return. The rate includes the wait for a molecule, so it can't exceed the collisions, and methods that all reach that limit may still differ on the barrier. Tunnelling, other conformers and a weakly bound molecule's free gliding are left out, so the spread isn't the whole error. These are single steps on an ideal face, and not rates of growth.", "celsius": [150, 250, 350], "pressures_Pa": {"precursor": 10, "inhibitor": 100, "co-reactant": 100}}, "surfaces": {"W(110)": {"is": "bare W(110)", "work_function_eV": {"r²SCAN+rVV10": 4.99}}, "SiO₂": {"is": "amorphous SiO₂ with 4.1 OH per nm²", "note": "This is one patch of 1.5 nm² of one glass, whose sites differ from each other and from other patches'. It has strained small rings, and hollows about 5 Å deep.", "slab's_band_edges_from_the_vacuum_eV": {"r²SCAN+rVV10": {"highest_filled": -8.15, "lowest_empty": -1.93}, "HSE06-D3(BJ)": {"highest_filled": -9.09, "lowest_empty": -1.75}}}}, "precursor_on_the_clean_surfaces": {"W(110)": {"cell": "1.13 nm², 64 atoms before the gas, 3×3 k-points and 510 eV", "whole_molecule": {"held_by": "3 bonds between its N and the face's W", "shortest_distances_Å": {"its N to the face's W": 2.27}, "its_most_stretched_bond": "Si–N, by 9%", "bader_charge_of_the_bound_molecule_e": -0.52, "binding_energy_eV": {"r²SCAN+rVV10": -2.29, "rev-vdW-DF2": -1.9, "optB88-vdW": -1.82, "spread": "0.47 eV (21%)"}, "vibrations": "calculated", "desorption": {"log10_prefactor_per_second_at_250_C": 21.7, "log10_rate_constant_per_second": {"r²SCAN+rVV10": [-4.9, 0.2, 3.6], "rev-vdW-DF2": [-0.2, 4.0, 6.8], "optB88-vdW": [0.7, 4.8, 7.4], "spread": [5.6, 4.6, 3.8]}}}, "fastest_reaction_by_r²SCAN+rVV10_at_250_C": {"equation": "SiH(NMe₂)₃ → Si(NMe₂)₃* + H*", "doubts": ["Some of these results are doubtful; see the notes after them."], "sort": "scission of its Si–H bond", "bader_charge_of_the_gas's_atoms_at_its_end_e": -0.89, "reaction_energy_eV": {"r²SCAN+rVV10": -3.76, "rev-vdW-DF2": -3.26, "optB88-vdW": -3.15, "spread": "0.61 eV (16%)"}, "vibrations": "calculated", "notes_on_the_results": {"doubts": ["No barrier was found on the path to its product, so its rate is an upper limit."]}}, "other_reactions": [{"equation": "SiH(NMe₂)₃ → SiH(NMe₂)₂* + NMe₂*", "r²SCAN+rVV10": {"reaction_energy_eV": -3.45}}]}, "SiO₂": {"cell": "1.45 nm², 101 atoms before the gas, 1×1 k-points and 540 eV", "whole_molecule": {"held_by": "2 hydrogen bonds between its N and the face's H", "shortest_distances_Å": {"its N to the face's H": 1.69}, "bader_charge_of_the_bound_molecule_e": 0.16, "binding_energy_eV": {"r²SCAN+rVV10": -1.26, "rev-vdW-DF2": -1.2, "optB88-vdW": -1.51, "HSE06-D3(BJ)": -1.34, "ωB97M-V": -1.24, "spread": "0.31 eV (25%)"}, "vibrations": "calculated", "desorption": {"log10_prefactor_per_second_at_250_C": 19.8, "log10_rate_constant_per_second": {"r²SCAN+rVV10": [6.1, 8.7, 10.5], "rev-vdW-DF2": [6.8, 9.3, 11.0], "optB88-vdW": [3.2, 6.4, 8.5], "HSE06-D3(BJ)": [5.2, 8.0, 9.9], "ωB97M-V": [6.4, 9.0, 10.7], "spread": [3.6, 2.9, 2.5]}}}, "fastest_reaction_by_r²SCAN+rVV10_at_250_C": {"equation": "O–H* + SiH(NMe₂)₃ → O–SiH(NMe₂)₂* + HNMe₂", "sort": "exchange of its NMe₂ with the face's O–H", "lengths_at_its_top_Å": {"O–H, parting": 1.69, "H–N, forming": 1.01, "Si–O, forming": 1.83}, "desorption_barrier_of_the_by_product_eV": {"r²SCAN+rVV10": 0.26, "rev-vdW-DF2": 0.21, "optB88-vdW": 0.32, "HSE06-D3(BJ)": 0.24, "ωB97M-V": 0.27, "spread": "0.11 eV (42%)"}, "vibrations": "calculated", "log10_prefactor_per_second_at_250_C": 12.4}, "other_reactions": [{"equation": "O–H* + SiH(NMe₂)₃ → O–Si(NMe₂)₃* + H₂", "r²SCAN+rVV10": {"the_same_with_the_product_settled_to_a_lower_form_which_the_rates_do_not_use_eV": -1.94}}]}}, "inhibitor_on_the_clean_surfaces": {"W(110)": {"cell": "1.13 nm², 64 atoms before the gas, 3×3 k-points and 510 eV", "whole_molecule": {"held_by": "1 bond between its N and the face's W", "shortest_distances_Å": {"its N to the face's W": 2.41}, "its_most_stretched_bond": "Si–N, by 6%", "bader_charge_of_the_bound_molecule_e": -0.08, "binding_energy_eV": {"r²SCAN+rVV10": -1.38, "rev-vdW-DF2": -1.11, "optB88-vdW": -1.14, "spread": "0.27 eV (20%)"}, "vibrations": "calculated", "desorption": {"log10_prefactor_per_second_at_250_C": 19.1, "log10_rate_constant_per_second": {"r²SCAN+rVV10": [3.1, 6.2, 8.3], "rev-vdW-DF2": [6.4, 8.8, 10.5], "optB88-vdW": [6.1, 8.6, 10.2], "spread": [3.3, 2.6, 2.2]}}}, "fastest_reaction_by_r²SCAN+rVV10_at_250_C": {"equation": "SiMe₃(NMe₂) → C₅H₁₄NSi* + H*, by C–H scission", "doubts": ["Some of these results are doubtful; see the notes after them."], "sort": "scission of one of its C–H bonds", "lengths_at_its_top_Å": {"C–H, parting": 1.39}, "bader_charge_of_the_gas's_atoms_at_its_end_e": -1.13, "reaction_energy_eV": {"r²SCAN+rVV10": -2.61, "rev-vdW-DF2": -2.16, "optB88-vdW": -2.03, "spread": "0.58 eV (22%)"}, "vibrations": "calculated", "log10_prefactor_per_second_at_250_C": 12.1, "notes_on_the_results": {"doubts": ["Its reaction energy is that of a lower form of the product, to which no way was calculated."]}}, "other_reactions": [{"equation": "SiMe₃(NMe₂) → SiMe₃* + NMe₂*", "doubts": ["Some of these results are doubtful; see the notes after them."], "r²SCAN+rVV10": {"reaction_energy_eV": -2.57}, "notes_on_the_results": {"doubts": ["No path was found.", "On its path the molecule comes near its periodic image, so the values include that contact."]}}]}, "SiO₂": {"cell": "1.45 nm², 101 atoms before the gas, 1×1 k-points and 540 eV", "whole_molecule": {"held_by": "1 hydrogen bond between its N and the face's H", "shortest_distances_Å": {"its N to the face's H": 1.61}, "its_most_stretched_bond": "Si–N, by 3%", "bader_charge_of_the_bound_molecule_e": 0.12, "binding_energy_eV": {"r²SCAN+rVV10": -1.08, "rev-vdW-DF2": -1.06, "optB88-vdW": -1.3, "HSE06-D3(BJ)": -1.18, "ωB97M-V": -1.06, "spread": "0.24 eV (22%)"}, "vibrations": "calculated", "desorption": {"log10_prefactor_per_second_at_250_C": 18.4, "log10_rate_constant_per_second": {"r²SCAN+rVV10": [6.5, 8.8, 10.3], "rev-vdW-DF2": [6.8, 9.0, 10.5], "optB88-vdW": [4.0, 6.7, 8.6], "HSE06-D3(BJ)": [5.4, 7.9, 9.6], "ωB97M-V": [6.9, 9.1, 10.6], "spread": [2.9, 2.4, 2.0]}}}, "fastest_reaction_by_r²SCAN+rVV10_at_250_C": {"equation": "O–H* + SiMe₃(NMe₂) → O–SiMe₃* + HNMe₂", "doubts": ["Some of these results are doubtful; see the notes after them."], "sort": "exchange of its NMe₂ with the face's O–H", "lengths_at_its_top_Å": {"O–H, parting": 2.16, "H–N, forming": 1.02, "Si–O, forming": 1.93}, "reaction_energy_with_the_by_product_in_the_gas_eV": {"r²SCAN+rVV10": -0.99, "rev-vdW-DF2": -0.92, "optB88-vdW": -1.02, "HSE06-D3(BJ)": -1.01, "ωB97M-V": -1.0, "spread": "0.10 eV (10%)"}, "desorption_barrier_of_the_by_product_eV": {"r²SCAN+rVV10": 0.51, "rev-vdW-DF2": 0.47, "optB88-vdW": 0.66, "HSE06-D3(BJ)": 0.54, "ωB97M-V": 0.54, "spread": "0.19 eV (37%)"}, "vibrations": "calculated", "log10_prefactor_per_second_at_250_C": 12.1, "notes_on_the_results": {"doubts": ["An approximate top stands in for its transition state, so its rate is rough.", "Its top is a saddle that a separate search of ours found, and wasn't converged again here."]}}}}, "inhibitor_layers": {"W(110)": {"form": "a layer of SiC₅H₁₄N from SiMe₃(NMe₂), held by C–W and N–W bonds (SiMe₃(NMe₂) → SiC₅H₁₄N* + ½ H₂)", "molecules_in_the_cell": 3, "molecules_per_nm2": 2.0, "height_Å": 5.4, "bonds_to_the_face": {"Si–W": {"for_each_molecule": 0.3, "mean_Å": 3.18}, "C–W": {"for_each_molecule": 2.3, "mean_Å": 2.36}, "N–W": {"for_each_molecule": 1.0, "mean_Å": 2.4}}, "share_of_the_face_hidden_from_above": 0.84, "widest_opening_from_above_Å": 1.4, "widest_opening_with_one_missing_Å": 7.0, "energy_of_adding_the_first_eV": {"r²SCAN+rVV10": -1.63, "rev-vdW-DF2": -1.39, "optB88-vdW": -1.34, "spread": "0.29 eV (18%)"}, "loss_by_heat": {"equation": "C₅H₁₄NSi* → CH₂* + C₄H₁₂NSi*", "doubts": ["Only the scission of one of each molecule's Si–C bonds was searched. Its other bonds may part far sooner.", "Some of these results are doubtful; see the notes after them."], "reaction_energy_eV": {"r²SCAN+rVV10": -0.3, "rev-vdW-DF2": -0.24, "optB88-vdW": -0.12, "spread": "0.18 eV (60%)"}, "vibrations": "calculated and estimated", "log10_rate_of_crossing_its_top_per_molecule_per_second": {"r²SCAN+rVV10": [10.7, 11.0, 11.3], "rev-vdW-DF2": [10.5, 10.9, 11.1], "optB88-vdW": [9.7, 10.2, 10.6], "spread": [1.0, 0.8, 0.7]}, "notes_on_the_results": {"doubts": ["By r²SCAN+rVV10 at 250 °C its product mostly falls back, so its rate of crossing is an upper limit on its decomposing by this path.", "In C₅H₁₄NSi* → CH₂* + C₄H₁₂NSi* nothing was followed to the gas. Its products lie where the path ended, which may be far above their lowest places. So the molecule may decompose nearly as fast as it crosses that top."]}}, "loss_by_H₂O": {"equation": "C₅H₁₄NSi* + H₂O → SiMe₃(NMe₂) + OH*", "doubts": ["Some of these results are doubtful; see the notes after them."], "reaction_energy_with_the_by_product_in_the_gas_eV": {"r²SCAN+rVV10": 0.43, "rev-vdW-DF2": 0.32, "optB88-vdW": 0.3, "spread": "0.13 eV (30%)"}, "the_same_with_the_product_settled_to_a_lower_form_which_the_rates_do_not_use_eV": {"r²SCAN+rVV10": 0.1, "rev-vdW-DF2": 0.02, "optB88-vdW": 0.02, "spread": "0.08 eV (80%)"}, "vibrations": "calculated", "log10_rate_per_molecule_per_second": {"r²SCAN+rVV10": [-1.4, -0.8, -0.4], "rev-vdW-DF2": [-1.6, -1.0, -0.5], "optB88-vdW": [-0.6, -0.1, 0.2], "spread": [1.0, 0.9, 0.7]}, "notes_on_the_results": {"doubts": ["The layer is crowded, in that its weakest molecule gains 0.3 eV less than a lone one in r²SCAN+rVV10. Any one molecule's loss can relieve that, so a fast loss may only thin the layer."]}}}, "SiO₂": {"form": "a layer of SiC₃H₉ from SiMe₃(NMe₂), held by Si–O bonds, in place of some of the face's H (SiMe₃(NMe₂) + H* → SiC₃H₉* + C₂H₇N)", "molecules_in_the_cell": 4, "molecules_per_nm2": 2.8, "height_Å": 3.1, "bonds_to_the_face": {"Si–O": {"for_each_molecule": 1.0, "mean_Å": 1.67}}, "share_of_the_face_hidden_from_above": 0.79, "widest_opening_from_above_Å": 3.2, "widest_opening_with_one_missing_Å": 5.1, "face's_protons_left_in_the_cell": {"O–H": 2}, "energy_of_adding_the_first_eV": {"r²SCAN+rVV10": -1.06, "rev-vdW-DF2": -0.97, "optB88-vdW": -1.11, "HSE06-D3(BJ)": -1.12, "ωB97M-V": -1.06, "spread": "0.15 eV (14%)"}, "loss_by_heat": {"equation": "C₃H₉OSi* + H* → C₃H₁₀OSi", "doubts": ["Some of these results are doubtful; see the notes after them."], "reaction_energy_with_the_by_product_in_the_gas_eV": {"r²SCAN+rVV10": 2.16, "rev-vdW-DF2": 1.95, "optB88-vdW": 2.21, "HSE06-D3(BJ)": 2.31, "ωB97M-V": 2.17, "spread": "0.36 eV (17%)"}, "vibrations": "calculated and estimated", "log10_rate_per_molecule_per_second": {"r²SCAN+rVV10": [-5.6, -1.4, 1.1], "rev-vdW-DF2": [-3.7, -0.4, 1.9], "optB88-vdW": [-6.0, -1.5, 1.2], "HSE06-D3(BJ)": [-7.2, -2.5, 0.2], "ωB97M-V": [-5.7, -1.7, 0.8], "spread": [3.5, 2.1, 1.7]}, "notes_on_the_results": {"doubts": ["Its top has no imaginary vibration among the atoms that were moved, so it's very flat, or needs more of the face to move.", "A path with a saddle 0.28 eV lower was passed over, for its poorer product or its other stages.", "The step C₃H₉OSi* + H* → C₃H₁₀OSi uses up a cell's 2 remaining acidic H, so by itself it can take at most 2 of its 4 molecules, and only thins the layer.", "The layer is crowded, in that its weakest molecule gains 0.4 eV less than a lone one in r²SCAN+rVV10. Any one molecule's loss can relieve that, so a fast loss may only thin the layer."]}}, "loss_by_H₂O": {"equation": "C₃H₉Si* + H₂O → C₃H₁₀OSi + H*", "doubts": ["Some of these results are doubtful; see the notes after them."], "reaction_energy_with_the_by_product_in_the_gas_eV": {"rev-vdW-DF2": 0.29, "optB88-vdW": 0.51, "HSE06-D3(BJ)": 0.46, "ωB97M-V": 0.45}, "vibrations": "calculated", "log10_rate_per_molecule_per_second": {"rev-vdW-DF2": [-12.5, -9.8], "HSE06-D3(BJ)": [-14.0, -11.0, -9.0], "ωB97M-V": [-13.4, -10.5, -8.6]}, "notes_on_the_results": {"doubts": ["The layer is crowded, in that its weakest molecule gains 0.4 eV less than a lone one in r²SCAN+rVV10. Any one molecule's loss can relieve that, so a fast loss may only thin the layer."]}}}}, "precursor_on_a_full_layer": {"W(110)": {"note": "These take the layer as given, though r²SCAN+rVV10 doesn't show it to stay at 150 or 250 or 350 °C.", "cell": "1.48 nm², with 147 atoms in the slab and its layer, 2×2 k-points and a cutoff of 510 eV", "whole_molecule": {"held_by": "no bond or hydrogen bond, going by distances", "shortest_distances_Å": {"its N to an inhibitor's H": 2.62}, "height_of_its_Si_above_the_undisturbed_layer's_highest_heavy_atom_Å": 1.3, "bader_charge_of_the_bound_molecule_e": 0.01, "binding_energy_eV": {"r²SCAN+rVV10": -0.62, "rev-vdW-DF2": -0.58, "optB88-vdW": -0.86, "spread": "0.28 eV (45%)"}, "vibrations": "estimated", "desorption": {"log10_rate_constant_per_second": {"r²SCAN+rVV10": [12.3, "at once", "at once"], "rev-vdW-DF2": [12.8, "at once", "at once"], "optB88-vdW": [9.4, 11.1, 12.2], "spread": [3.4, null, null]}}}, "fastest_reaction_by_r²SCAN+rVV10_at_250_C": {"doubts": ["Some of these results are doubtful; see the notes after them."], "sort": "scission of its Si–H bond", "lengths_at_its_top_Å": {"Si–H, parting": 2.57}, "reaction_energy_eV": {"r²SCAN+rVV10": -2.25, "rev-vdW-DF2": -1.99, "optB88-vdW": -2.13, "spread": "0.26 eV (12%)"}, "vibrations": "estimated", "log10_prefactor_per_second_at_250_C": 9.9, "notes_on_the_results": {"doubts": ["A constrained structure stands in for its transition state, so its rate is rough.", "Its top is a structure with its reacting bonds held near the proposed lengths, since DFT's own scan from there met no smooth crest (a tenth of such scans rose by over 0.2 eV and then fell).", "Its product is a neutral SiC₇H₂₁N₃ with no bond to the face or the layer, which could desorb. That wasn't calculated, so its rate isn't that of anything's staying, and leaves out any escape before that product falls back.", "Other bonds changed too, or an inhibitor was pushed up, and the energies include that."]}}}, "SiO₂": {"note": "These take the layer as given, though r²SCAN+rVV10 doesn't show it to stay at 350 °C.", "cell": "1.45 nm², with 149 atoms in the slab and its layer, 1×1 k-points and a cutoff of 540 eV", "not_searched": ["The clean face's reaction O–H* + SiH(NMe₂)₃ → O–Si(NMe₂)₃* + H₂ wasn't searched here."], "whole_molecule": {"held_by": "no bond or hydrogen bond, going by distances", "shortest_distances_Å": {"its H to an inhibitor's H": 2.25}, "height_of_its_Si_above_the_undisturbed_layer's_highest_heavy_atom_Å": 1.4, "bader_charge_of_the_bound_molecule_e": 0.01, "binding_energy_eV": {"r²SCAN+rVV10": -0.62, "rev-vdW-DF2": -0.56, "optB88-vdW": -0.85, "HSE06-D3(BJ)": -0.67, "ωB97M-V": -0.73, "spread": "0.29 eV (47%)"}, "vibrations": "estimated", "desorption": {"log10_rate_constant_per_second": {"r²SCAN+rVV10": [12.2, "at once", "at once"], "rev-vdW-DF2": ["at once", "at once", "at once"], "optB88-vdW": [9.5, 11.2, 12.3], "HSE06-D3(BJ)": [11.7, 13.0, "at once"], "ωB97M-V": [11.0, 12.4, "at once"]}}}, "fastest_reaction_by_r²SCAN+rVV10_at_250_C": {"equation": "O–H* + SiH(NMe₂)₃ → O–SiH(NMe₂)₂* + HNMe₂", "doubts": ["Some of these results are doubtful; see the notes after them."], "sort": "exchange of its NMe₂ with the face's O–H", "lengths_at_its_top_Å": {"O–H, parting": 1.96, "H–N, forming": 1.03, "Si–O, forming": 2.35}, "desorption_barrier_of_the_by_product_eV": "The products lie under 0.1 eV higher apart than where the path ended, which may be a strained state.", "vibrations": "estimated", "log10_prefactor_per_second_at_250_C": 9.5, "notes_on_the_results": {"doubts": ["Its saddle wasn't followed down to the reactants and the products.", "At its path's end the by-product is still bonded to a five-fold atom, so that is only an intermediate, and a higher saddle may follow."]}}, "other_reactions": [{"equation": "O–[C₃H₉Si]* + SiH(NMe₂)₃ → O–SiH(NMe₂)₂* + [C₃H₉Si]NMe₂, where the inhibitor's group is in square brackets"}]}}, "precursor_on_a_layer_with_one_molecule_missing": {"W(110)": {"note": "These take the layer as given, though r²SCAN+rVV10 doesn't show it to stay at 150 or 250 or 350 °C.", "cell": "1.48 nm², with 126 atoms in the slab and its layer, 2×2 k-points and a cutoff of 510 eV", "not_searched": ["No further reaction was searched, since in the learned potential the precursor reacts freely with the face itself."], "whole_molecule": {"held_by": "bonding of its H to the face's W", "shortest_distances_Å": {"its H to the face's W": 1.93}, "height_of_its_Si_above_the_undisturbed_layer's_highest_heavy_atom_Å": -1.4, "bader_charge_of_the_bound_molecule_e": -0.11, "binding_energy_eV": {"r²SCAN+rVV10": -1.41, "rev-vdW-DF2": -1.18, "optB88-vdW": -1.41, "spread": "0.23 eV (16%)"}, "vibrations": "estimated", "desorption": {"log10_prefactor_per_second_at_250_C": 19.2, "log10_rate_constant_per_second": {"r²SCAN+rVV10": [3.5, 6.5, 8.5], "rev-vdW-DF2": [6.2, 8.7, 10.4], "optB88-vdW": [3.4, 6.5, 8.5], "spread": [2.8, 2.2, 1.9]}}}, "other_reactions": [{"equation": "SiH(NMe₂)₃ → its products* (Si–H parted)", "doubts": ["Some of these results are doubtful; see the notes after them."], "r²SCAN+rVV10": {"reaction_energy_eV": -3.36}, "notes_on_the_results": {"doubts": ["No barrier was found.", "That nothing hinders its way from the gas is the learned potential's finding alone."]}}]}, "SiO₂": {"note": "These take the layer as given, though r²SCAN+rVV10 doesn't show it to stay at 350 °C.", "cell": "1.45 nm², with 137 atoms in the slab and its layer, 1×1 k-points and a cutoff of 540 eV", "not_searched": ["The clean face's reaction O–H* + SiH(NMe₂)₃ → O–Si(NMe₂)₃* + H₂ wasn't searched here."], "whole_molecule": {"held_by": "no bond or hydrogen bond, going by distances", "shortest_distances_Å": {"its H to an inhibitor's H": 2.17}, "height_of_its_Si_above_the_undisturbed_layer's_highest_heavy_atom_Å": 0.5, "bader_charge_of_the_bound_molecule_e": 0.02, "binding_energy_eV": {"r²SCAN+rVV10": -0.7, "rev-vdW-DF2": -0.63, "optB88-vdW": -0.98, "HSE06-D3(BJ)": -0.76, "ωB97M-V": -0.81, "spread": "0.35 eV (50%)"}, "vibrations": "estimated", "desorption": {"log10_prefactor_per_second_at_250_C": 18.3, "log10_rate_constant_per_second": {"r²SCAN+rVV10": [11.3, 12.7, "at once"], "rev-vdW-DF2": [12.1, "at once", "at once"], "optB88-vdW": [8.0, 10.0, 11.3], "HSE06-D3(BJ)": [10.6, 12.1, 13.1], "ωB97M-V": [10.1, 11.7, 12.7], "spread": [4.1, null, null]}}}, "fastest_reaction_by_r²SCAN+rVV10_at_250_C": {"equation": "O–H* + SiH(NMe₂)₃ → O–SiH(NMe₂)₂* + HNMe₂", "doubts": ["Some of these results are doubtful; see the notes after them."], "sort": "exchange of its NMe₂ with the face's O–H", "lengths_at_its_top_Å": {"O–H, parting": 1.62, "H–N, forming": 1.06, "Si–O, forming": 2.34}, "reaction_energy_with_the_by_product_in_the_gas_eV": {"r²SCAN+rVV10": -0.89, "rev-vdW-DF2": -0.79, "optB88-vdW": -1.06, "HSE06-D3(BJ)": -0.93, "ωB97M-V": -0.97, "spread": "0.27 eV (30%)"}, "desorption_barrier_of_the_by_product_eV": "The products lie under 0.1 eV higher apart than where the path ended, which may be a strained state.", "vibrations": "calculated and estimated", "log10_prefactor_per_second_at_250_C": 11.3, "notes_on_the_results": {"doubts": ["Its saddle wasn't followed down to the reactants and the products.", "At its path's end the by-product is still bonded to a five-fold atom, so that is only an intermediate, and a higher saddle may follow."]}}, "other_reactions": [{"equation": "O–[C₃H₉Si]* + SiH(NMe₂)₃ → O–SiH(NMe₂)₂* + [C₃H₉Si]NMe₂, where the inhibitor's group is in square brackets", "r²SCAN+rVV10": {"reaction_energy_with_the_by_product_in_the_gas_eV": -0.01}}]}}, "comparison": {"about": "These are calculated steps on ideal slabs, and no forecast of whether or where a film grows, even where the methods agree. A rule that we built on such steps called 22 of 50 published cases of selective deposition rightly (44%), where always saying “no selectivity” gets 25. What follows comes from the same states as the rates above. The precursor's uptake is how often an empty site gains it for at least a second. Where the bound molecule stays that long, every collision is assumed to count, less any that a calculated saddle before that state turns back. Otherwise it's the collisions times the chance of its likeliest reaction that leaves its central atom there. It has a range where a product can fall back or carry that atom off, or where the whole molecule, if it ignored its neighbours, would fill most sites but leaves within a second, as the further step that uses that state up takes a second or no time. Where r²SCAN+rVV10 has a by-product leave within that second, its calculated exit is the further step, and gives no range. By our own criterion the inhibitor stays where a lone molecule takes the layer's form within 100 s at 100 Pa, and then can't return to the gas within a second. A form that loses an H to a metal, or an acidic one to a bare metallic nitride's N or a metal's adsorbed O (whose hop to the metal is assumed), stays instead unless it's over 0.2 eV uphill in free energy, with that H adsorbed or gone as H₂ at 0.1 Pa, and always where we lack the H's energy. The layer is then taken to be complete, unless heat removes one of its molecules, or takes one over the top of a scission on a metal (other than a β hydrogen's), within a second, which may only thin it, and the precursor then has no rate. Nor has it where a form that wouldn't last crosses such a top, or loses one of two fragments other than H, sooner than it returns to the gas. Otherwise, where no form stays the surface is taken to be clean, though a few molecules may still break there, and where only another form does, whose layer wasn't calculated, the precursor has no rate. A layer is full by our own cut-off on what a further molecule gains, and a missing molecule's site is as it was before the inhibitor came. Further bonds, cross-links and reactions of a molecule's leftover ligands are left out, and only a few sorts of loss were searched. A form that has given off a by-product is assumed not to return, though on a hydroxylated oxide it might, by taking a neighbouring OH's proton.", "the_inhibitor's_fate": {"W(110)": {"note": "These leave out a possible way of decomposing, which wasn't searched.", "r²SCAN+rVV10": ["thins or decomposes", "thins or decomposes", "thins or decomposes"], "rev-vdW-DF2": ["thins or decomposes", "thins or decomposes", "thins or decomposes"], "optB88-vdW": ["thins or decomposes", "thins or decomposes", "thins or decomposes"]}, "SiO₂": {"r²SCAN+rVV10": ["stays", "stays", "is thinned by heat"], "rev-vdW-DF2": ["stays", "stays", "is thinned by heat"], "optB88-vdW": ["stays", "stays", "is thinned by heat"], "HSE06-D3(BJ)": ["stays", "stays", "is thinned by heat"], "ωB97M-V": ["stays", "stays", "is thinned by heat"]}}, "log10_of_the_precursor's_uptake_on_W(110)_over_that_on_SiO₂": {"without the inhibitor": {"r²SCAN+rVV10": [1.7, 2.8, 3.5], "rev-vdW-DF2": [2.9, 3.8, 4.4], "optB88-vdW": [0.2, 1.2, 2.2], "spread": [2.7, 2.6, 2.2]}}, "at_250_C": {"the inhibitor": "By r²SCAN+rVV10, on W(110) the inhibitor thins or decomposes, and on SiO₂ it stays. On W(110) heat breaks up a better-held molecule of the layer in very roughly 10^-11 s (C₅H₁₄NSi* → CH₂* + C₄H₁₂NSi*, -0.3 eV), though its fragments may rejoin. What that leaves can differ from the calculated gap. On W(110) H₂O removes a better-held molecule of the layer in about 10^1 s (C₅H₁₄NSi* + H₂O → SiMe₃(NMe₂) + OH*, +0.4 eV), which may only thin it, as it's crowded. What that leaves can differ from the calculated gap. On SiO₂ the inhibitor's own barrier is rough, as its top is no saddle. On SiO₂ heat removes a better-held molecule of the layer in very roughly 10^1 s (C₃H₉OSi* + H* → C₃H₁₀OSi, +2.2 eV), but that uses up the acidic H, and so only thins it. What that leaves can differ from the calculated gap. On SiO₂ one more molecule would still lower the free energy, by about 0.5 eV. On SiO₂ our full layer is denser than most measured trimethylsilyl layers on silica, so a real one may block far less. The film's own surface is like SiO₂, so in this model further doses of the inhibitor would fare on the film as they do there.", "without the inhibitor": "By r²SCAN+rVV10, on W(110) the precursor is taken up by reacting (SiH(NMe₂)₃ → Si(NMe₂)₃* + H*), at about 10^4 s⁻¹. On W(110) DFT didn't search for a barrier on the way to that path's start, so the rate may be too high. On SiO₂ the precursor is taken up by reacting (O–H* + SiH(NMe₂)₃ → O–SiH(NMe₂)₂* + HNMe₂), at about 10^1 s⁻¹. Its calculated uptake is at least tenfold faster on W(110) by all 3 methods. It's over 1 s⁻¹ on both by all 3 methods."}}, "run_times": {"about": "Measured hours of all the calculations that this pair draws on, most of which other records share. A card is a GPU.", "programs": ["dft", "dft", "PET-MAD-S 1.6.0", "simple-dftd3 1.7"], "r²SCAN+rVV10": {"core_hours": 1528.72}, "rev-vdW-DF2": {"core_hours": 131.7}, "optB88-vdW": {"core_hours": 133.85}, "HSE06-D3(BJ)": {"core_hours": 24.04, "card_hours": 0.18}, "ωB97M-V": {"core_hours": 51.27, "card_hours": 0.34}, "searches, and other runs": {"core_hours": 537.45, "card_hours": 0.24}}}